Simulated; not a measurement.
{"formula": "CaRhIn", "space_group": "Pnma", "property": "relaxed structure and formation energy", "method": {"name": "r²SCAN", "program": "dft", "known_error": "On alloys and other crystals with few anions or none in our tests, it missed measured formation enthalpies by 0.05 eV per atom and volumes by 1.5% on average. Its competing phases and elements may have used any of our builds. Put on one zero, their energies agreed within 0.13 meV per atom in nine of ten, but about one magnetic run in fifty ended in another state."}, "notes": ["The hull is built from a list of measured and predicted phases of these elements, in the same method. Most of those were relaxed by a learned potential and then loosely by DFT, which in a few left the potential's cell as it was.", "In our tests the cohesive energies of 22 transition metals missed by 0.4 eV per atom on average, and a compound carries its elements' errors in proportion.", "The states at the Fermi level are averaged over about 0.1 eV.", "A crystal with this formula and space group has been made, but this one began from another, predicted structure, and needn't have the same arrangement of atoms.", "The formation energy is relative to fcc Ca, fcc Rh and tetragonal In.", "Our list of phases has no other structure of this formula, so none was compared."], "caution": "Some of these results are doubtful; see the notes after them.", "structure": {"cell": {"a": 7.304, "b": 4.339, "c": 8.254}, "sites": [["Ca", "4c", 0.0246, 0.25, 0.1766], ["Rh", "4c", 0.2786, 0.25, 0.8773], ["In", "4c", 0.1507, 0.25, 0.5669]], "relaxed_in": "r²SCAN", "before_relaxation": {"source": "a calculated one from the Open Quantum Materials Database", "space_group": "Pnma", "cell": {"a": 7.454, "b": 4.73, "c": 7.68}, "sites": [["Ca", "4c", 0.016, 0.25, 0.1935], ["Rh", "4c", 0.3188, 0.25, 0.9227], ["In", "4c", 0.1851, 0.25, 0.5962]]}}, "values": {"formation_energy_eV_per_atom": -0.614, "energy_above_hull_meV_per_atom": 0, "cohesive_energy_eV_per_atom": 3.92, "band_gap_eV": 0.0, "states_at_fermi_level_per_eV_per_atom": 0.51, "unenhanced_sommerfeld_coefficient_mJ_per_K2_per_mol_of_atoms": 1.19, "density_g_per_cm3": 6.55, "volume_Å3_per_atom": 21.8, "magnetic_order": "none", "dimensions_of_bonding": 3, "is_polar": false, "nearest_neighbours_Å": {"Rh–In": 2.72, "Ca–Rh": 3.09}, "neighbours": {"Ca": "5 Rh (3 at 3.09 and 2 at 3.13 Å), 6 In at 3.29 to 3.39 Å and 2 Ca at 3.65 Å", "Rh": "4 In (2 at 2.72, 1 at 2.73 and 1 at 2.76 Å) and 5 Ca (3 at 3.09 and 2 at 3.13 Å)", "In": "4 Rh (2 at 2.72, 1 at 2.73 and 1 at 2.76 Å), 2 In at 3.28 Å and 6 Ca at 3.29 to 3.39 Å [distorted cuboctahedron]"}, "lowest_mixture_of_other_formulas": [{"formula": "Ca2Rh2In3", "space_group": "C2/m", "share_of_atoms": 0.583, "formation_energy_eV_per_atom": -0.621, "structure_is_by_analogy": true}, {"formula": "Ca2Rh2In", "space_group": "Immm", "share_of_atoms": 0.417, "formation_energy_eV_per_atom": -0.573, "structure_is_from": "OQMD"}], "energy_above_that_mixture_meV_per_atom": -13}, "notes_on_the_results": {"notes": ["DFT reaches this structure both by itself and after a learned potential has taken the relaxation's first steps. No distortion of lower symmetry was looked for, except any that an order of spins or orbitals brings, so the crystal may be unstable against one.", "The crystal's relaxation moved far from the starting structure.", "The relaxed crystal is itself among the listed phases, one from the Materials Project, and the Materials Project or the COD lists a sample in its space group.", "No lower state came from starting with parallel or opposed spins."]}, "run_times": {"relaxation_and_ground_state": ["The learned potential PET-MAD, first guess at the structure, which DFT may not use (12 atoms): 12 s on 4 vCPUs (AMD EPYC).", "r²SCAN single point, 9 runs (12 atoms): from 11 s (144 k-points, light settings) to 39 s (144 k-points, spin-polarised, light settings) on 4 vCPUs, summing to 3.4 min.", "r²SCAN single point, 4 runs: from 11 s (12 atoms, 360 k-points) to 19 s (24 atoms, 72 k-points, spin-polarised, light settings) on 16 vCPUs (AMD EPYC), summing to 59 s.", "r²SCAN relaxation, 2 runs (12 atoms): 12 s (160 k-points, 5 steps) and 21 s (360 k-points, 4 steps) on 16 vCPUs (AMD EPYC).", "r²SCAN relaxation, 2 runs (12 atoms): 19 s (60 k-points, 4 steps) and 25 s (54 k-points, 9 steps) on 4 vCPUs (Intel Xeon).", "r²SCAN single point with band energies (12 atoms, 168 k-points, bands at 170 k-points): 14 s on 16 vCPUs (AMD EPYC).", "Together these used 46 vCPU-minutes."]}}